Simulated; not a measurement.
{"guest": "B", "face": "Rh(111)", "about": "B in place of Rh, from the face inwards. That bears on whether it gathers at the face of a growing film of Rh, or is buried in it. The face was cut from the crystal with a = 3.81 Å. In r²SCAN+rVV10 a thinner clean slab has a lower magnetic state, which isn't used.", "method": "Plane-wave PAW DFT in VASP 6.6.1, with its usual datasets at 450 eV. rev-vdW-DF2 made the structures, from the proposals of the learned potential PET-MAD. RPBE, BEEF-vdW and r²SCAN+rVV10 are single points on those, with all lengths scaled to each one's own lattice. The face is an ideal one, in a small cell with no other defect, and energies are electronic unless they say otherwise. The slab is Rh54, 10.9 Å thick with its lowest 18 atoms held, in a cell of 0.56 nm² by 24.5 Å. Its k-mesh is 3×3 for structures and 4×4 shifted for energies, which are extrapolated from a Gaussian smearing of 0.2 eV, and have a dipole correction. The slab's runs have no spin, and each state was tested for a magnet from one start in rev-vdW-DF2. Against rev-vdW-DF2's, lengths are +1.2% in RPBE, +1.2% in BEEF-vdW, -0.3% in r²SCAN+rVV10. The guest is counted from BH3 less 3/2 H2, in the gas, and the atom that it replaces from solid Rh.", "search": "One Rh atom was replaced in each of 3 of its planes. At each site, PET-MAD relaxed 32 starts up to 1.5 Å off the site, and DFT the lowest one or two that stayed within 2.4 Å of it and left the other atoms on theirs. Any structure in which whole planes of the film had slid was set aside, even if lower, since these values are for the unfaulted film. The guest may be lower between the atoms, on top of the face, or where a neighbour has filled the site, none of which is sought here, and nor is any barrier.", "known_errors": ["Our check against measurements, mostly quoted ones, had only lone atoms in pure metals, with no halogen and only two on a lattice site. It added the interstitials' zero-point energies. For the deepest H's energy against the enthalpy of solution in the bulk, in 14 cases (H), rev-vdW-DF2 was off by a mean 0.11 eV (24% of their mean size), and by 21% in the changes between them, which met our mark. The first figure is 42% in RPBE, 52% in BEEF-vdW and 23% in r²SCAN+rVV10. For the face's state against the deepest, beside the enthalpy of segregation, in 15 cases (C, S, Si and H), rev-vdW-DF2 was off by a mean 0.29 eV (23% of their mean size), and by 56% in the changes between them, which missed our mark. The first figure is 25% in RPBE, 25% in BEEF-vdW and 30% in r²SCAN+rVV10. Those on a lattice site were off by 0.70 eV (50%) and 0.75 eV (79%), against measurements that we had marked beforehand as weak.", "In random samples, the differences between a case's states and tops moved by a mean 0.01 eV (1% of their mean size) and at most 0.10 eV, in 174 cases, with two more k-points each way in rev-vdW-DF2. Lone atoms' formation energies then moved by a mean 0.01 eV (1% of their mean size) and at most 0.14 eV, in 171 cases. The Bader charges' grid wasn't tested.", "Our DFT code, a second code with its own datasets, differed on the energies between states and tops by a mean 0.02 eV (1% of their mean size) and at most 0.14 eV, in 122 cases, and in r²SCAN+rVV10 by a mean 0.02 eV (1% of their mean size) and at most 0.15 eV, in 122 cases. It didn't repeat the formation energies.", "On lattice sites, a larger slab moved those differences in rev-vdW-DF2 by a mean 0.11 eV (13% of their mean size) and at most 0.53 eV, in 18 cases, and the formation energies by a mean 0.09 eV (5% of their mean size) and at most 0.59 eV, in 20 cases.", "Between the atoms, a larger slab moved those differences in rev-vdW-DF2 by a mean 0.08 eV (4% of their mean size) and at most 0.37 eV, in 9 cases, and the formation energies by a mean 0.05 eV (4% of their mean size) and at most 0.20 eV, in 9 cases.", "With three times the starts, on the same potential, 1 of 119 states and 1 of 15 tops were new or over 0.05 eV lower."], "sites": [{"site_under_the_outermost_atoms_Å": 0.0, "the_guest_lies": "beside or over the vacancy, rather than in it", "formation_energy_eV": {"rev-vdW-DF2": -0.61, "RPBE": -0.44, "BEEF-vdW": -0.47, "r²SCAN+rVV10": -0.6, "range": "0.17 eV, 32% of their mean size", "signs": "agree"}, "energy_over_that_at_4.3_Å_eV": {"rev-vdW-DF2": -0.84, "RPBE": -0.75, "BEEF-vdW": -0.81, "r²SCAN+rVV10": -0.86, "range": "0.11 eV, 13% of their mean size", "signs": "agree"}, "in_rev-vdW-DF2": {"move_off_the_site_Å": 1.16, "height_over_the_clean_face's_outermost_atoms_Å": -0.58, "nearest_neighbours_Å": {"Rh": [2.06, 2.06, 2.09, 2.09]}, "bader_charge_e": 0.26, "largest_move_of_a_film_atom_Å": 0.09, "it_and_its_neighbours_Å": "B 0.00 0.00 -0.58; Rh 0.47 -1.90 0.05; Rh 1.88 0.54 0.05; Rh -0.91 -1.04 -2.14; Rh 0.44 1.31 -2.14"}}, {"site_under_the_outermost_atoms_Å": 2.2, "the_guest_lies": "beside or over the vacancy, rather than in it", "formation_energy_eV": {"rev-vdW-DF2": -0.3, "RPBE": -0.26, "BEEF-vdW": -0.2, "r²SCAN+rVV10": -0.37, "range": "0.17 eV, 60% of their mean size", "signs": "agree"}, "energy_over_that_at_4.3_Å_eV": {"rev-vdW-DF2": -0.54, "RPBE": -0.56, "BEEF-vdW": -0.54, "r²SCAN+rVV10": -0.63, "range": "0.09 eV, 16% of their mean size", "signs": "agree"}, "in_rev-vdW-DF2": {"move_off_the_site_Å": 1.29, "height_over_the_clean_face's_outermost_atoms_Å": -1.35, "nearest_neighbours_Å": {"Rh": [2.01, 2.01, 2.07, 2.07]}, "bader_charge_e": 0.42, "largest_move_of_a_film_atom_Å": 0.11, "it_and_its_neighbours_Å": "B 0.00 0.00 -1.35; Rh 1.39 0.31 0.07; Rh -1.39 0.31 0.07; Rh 1.37 -1.30 -2.19; Rh -1.37 -1.30 -2.19"}}, {"site_under_the_outermost_atoms_Å": 4.3, "the_guest_lies": "beside or over the vacancy, rather than in it", "formation_energy_eV": {"rev-vdW-DF2": 0.24, "RPBE": 0.3, "BEEF-vdW": 0.34, "r²SCAN+rVV10": 0.26, "range": "0.10 eV, 35% of their mean size", "signs": "agree"}, "in_rev-vdW-DF2": {"move_off_the_site_Å": 1.14, "height_over_the_clean_face's_outermost_atoms_Å": -3.72, "nearest_neighbours_Å": {"Rh": [2.06, 2.06, 2.08, 2.08]}, "bader_charge_e": 0.31, "largest_move_of_a_film_atom_Å": 0.07, "it_and_its_neighbours_Å": "B 0.00 0.00 -3.72; Rh 1.88 -0.51 -4.38; Rh 0.50 1.89 -4.38; Rh 0.49 -1.29 -2.16; Rh -0.88 1.07 -2.16"}}], "run_times": ["rev-vdW-DF2 single points on a crystal at several volumes in VASP (1 atoms): 361 s on 16 vCPUs (AMD EPYC).", "RPBE single points on a crystal at several volumes in VASP (1 atoms): 28 s on 16 vCPUs (Intel Xeon).", "BEEF-vdW single points on a crystal at several volumes in VASP (1 atoms): 242 s on 16 vCPUs (Intel Xeon).", "r²SCAN+rVV10 single points on a crystal at several volumes in VASP (1 atoms): 82 s on 16 vCPUs (AMD EPYC).", "a search with the learned potential PET-MAD, 4 runs (54 atoms): 46 to 77 s each on 16 vCPUs (AMD EPYC, Intel Xeon).", "rev-vdW-DF2 relaxation of a slab in VASP, with the learned potential PET-MAD choosing the steps, 7 runs (54 atoms): 799 to 1,657 s each on 16 vCPUs (AMD EPYC).", "rev-vdW-DF2 single point on a slab in VASP, with Bader's charges by critic2, 5 runs (54 atoms): 582 to 1,159 s each on 16 vCPUs (AMD EPYC, Intel Xeon).", "RPBE, BEEF-vdW and r²SCAN+rVV10 single points on a slab in VASP, 4 runs (54 atoms): 2,144 to 5,800 s each on 16 vCPUs (AMD EPYC, Intel Xeon).", "rev-vdW-DF2 test for spin in VASP, 4 runs (54 atoms): 5,011 to 11,285 s each on 16 vCPUs (AMD EPYC, Intel Xeon).", "rev-vdW-DF2 relaxation of a molecule, and its single points in four functionals, in VASP, 2 runs (2 to 4 atoms): 132 to 462 s each on 16 vCPUs (AMD EPYC)."]}